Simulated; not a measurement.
{"formula": "Y6InSi2", "space_group": "Immm", "property": "magnetic ground state among collinear orders", "method": {"name": "r²SCAN", "program": "dft", "known_error": "On metals with no moment on V to Ni or in an f shell in our tests, it told rightly whether a magnet has a net moment or is an antiferromagnet in 4 of 7, gave moments to 7 of 18 that have no magnetic order, and made weak magnets' moments several times too large. Its competing phases and elements may have used any of our builds. Put on one zero, their energies agreed within 0.13 meV per atom in nine of ten, but about one magnetic run in fifty ended in another state."}, "notes": ["The moments are spins alone, and a site's is that within a sphere whose radius is about 0.4 of its atom's shortest bond.", "A label such as Y3 counts that element's sites, in the structure's order."], "caution": "Some of these results are doubtful; see the notes after them.", "structure": {"cell": {"a": 9.545, "b": 9.712, "c": 10.349}, "sites": [["Y", "8l", 0, 0.2025, 0.2398], ["Y", "8m", 0.2982, 0, 0.3206], ["Y", "8n", 0.2767, 0.1827, 0], ["In", "2a", 0, 0, 0], ["In", "2c", 0.5, 0.5, 0], ["Si", "4g", 0, 0.3682, 0], ["Si", "4j", 0.5, 0, 0.1156]], "relaxed_in": "r²SCAN", "starting_structure": "a calculated one from the Alexandria database"}, "values": {"magnetic_order": "ferromagnetic", "kind_of_order_is_decided_in_this_method": true, "net_moment_μB_per_formula_unit": 0.4, "magnetisation_T": 0.019, "site_moments_μB": {"Y3": 0.06}, "spin_polarisation_at_fermi_level_percent": -4, "list_of_orders": [{"order": "parallel spins", "energy_meV_per_magnetic_atom": 0}, {"order": "no moments", "energy_meV_per_magnetic_atom": 4.6}]}, "ground_state": {"method": "r²SCAN", "program": "dft", "energy_above_hull_meV_per_atom": 9}, "notes_on_the_results": {"notes": ["By their coarse meshes of k-points, the list's energies can be several meV off.", "The polarisation is averaged over about 0.1 eV, and is negative since it favours the minority spin.", "DFT often gives a metal weak moments that the real one lacks, so this one's may not be real.", "This is the lowest state found from eight collinear starts. The list's distances and energies, per magnetic atom, are from rougher runs with fewer k-points, on the structure relaxed from parallel spins. With the full k-points, and relaxed only where that promised a gain, the best other state lies 4.1 meV per magnetic atom higher. Most of the moment lies outside the spheres of the atoms that count as magnetic, so these energies aren't couplings between those atoms' spins. The atoms that count as magnetic here are 1/3 of the Y."]}}